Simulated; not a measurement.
{"formula": "ZnSe2O5", "space_group": "Pbcn", "property": "point defect", "of": {"defect": "O vacancy", "site": ["O", "8d", 0.1951, 0.2097, 0.1569]}, "method": {"name": "r²SCAN supercell at one k-point, searched from several starting structures in PBEsol, corrected for its size, and set against HSE06's band edges", "program": "VASP 6.6.1, with our DFT code for the band edges and the permittivity, and pydefect 0.10.1 for the correction", "known_error": "Seven anion vacancies' levels were 0.6 eV from measured ones on average; formation energies were 0.5 eV off for Schottky and Frenkel pairs, nearly all in halides, and a like calculation of neutral oxygen vacancies was 0.8 eV off."}, "notes": ["The remaining notes are on the crystal's structure and ground state.", "The gap in r²SCAN is typically 20 to 30% too narrow, by our tests."], "caution": "Some of these results are doubtful; see the notes after them.", "values": {"host_band_gap_eV": 4.41, "stable_charges": [2, 1, 0], "further_charges_may_be_stable": true, "transition_levels": [{"charges": "+2/+1", "above_valence_band_eV": 1.43, "below_conduction_band_eV": 2.97}, {"charges": "+1/0", "above_valence_band_eV": 1.73, "below_conduction_band_eV": 2.67}], "formation_energy_with_fermi_level_at_valence_band_top_eV": {"+2": -1.87, "+1": -0.44, "0": 1.29}, "formation_energy_with_fermi_level_in_mid_gap_eV": 1.29, "growth_for_these_energies": {"chemical_potentials_from_elements_at_0_K_eV": {"O": -1.08}, "in_equilibrium_with": ["elemental Se", "solid ZnSeO₃ from the Materials Project"]}, "unpaired_electrons": {"+2": 0, "+1": 1, "0": 0}, "capture_of_a_carrier": {"charge_before": 1, "captures": "electron", "zero_phonon_line_eV": 2.67, "relaxation_energy_eV": 0.76, "mean_phonon_energy_meV": 67, "huang_rhys_factor": 11.5, "classical_barrier_to_nonradiative_capture_eV": 1.19, "emission_peak_if_radiative_eV": 1.91, "emission_width_at_300_K_eV": 0.57}}, "structure": {"cell": {"a": 6.801, "b": 10.436, "c": 6.055}, "sites": [["Zn", "4c", 0, 0.0597, 0.25], ["Se", "8d", 0.1319, 0.3453, 0.0296], ["O", "4c", 0, 0.4309, 0.25], ["O", "8d", 0.1579, 0.0668, 0.5448], ["O", "8d", 0.1951, 0.2097, 0.1569]], "relaxed_in": "r²SCAN", "starting_structure": "a calculated one from the Materials Project"}, "ground_state": {"method": "r²SCAN", "program": "our DFT code", "energy_above_hull_meV_per_atom": 0, "magnetic_order": "none"}, "notes_on_the_results": {"notes": ["Charges from +2 to 0 were calculated, in a supercell of 128 atoms whose images lie 12.5 Å apart. There, at one mean-value k-point, away from Γ, VASP relaxed seven defect structures with PBEsol, and then, with r²SCAN, the best at each charge that the defect held. A relaxation stops, often at its first step in the second functional, once it is predicted to gain under 4 meV more in the first or 8 meV in the second, and that gain is counted. One that runs out of steps may have up to 50 meV left. The size correction (after Kumagai and Oba) uses a static permittivity of 9.5 to 15.0 by axis. Of three sites it is on the one that is lowest at a charge of +2, by 0.22 and 0.63 eV in PBEsol. Its other charges were started only there, and on another site its levels may differ.", "Aligned by the mean electrostatic potential, HSE06's valence-band top lies 0.54 eV below r²SCAN's, and its conduction-band bottom 0.36 eV above r²SCAN's, whose gap is 3.50 eV with the supercell's settings. Unless it is said below, a deep level stays put while those edges move, so its depth changes by that edge's shift.", "At a charge of +2, its nearest Se (at first 1.67 Å away) moves about 0.6 Å outwards. At a charge of +1, with one unpaired electron and 79% of the atoms' spin on one Se and one O, its nearest Se (at first 1.67 Å away) moves about 0.05 Å outwards. At a charge of 0, its nearest Se (at first 1.67 Å away) moves about 0.1 Å inwards.", "By these energies the crystal can't form from O₂ at 1000 K and 1 bar (−1.10 eV for O), so the growth that needs the least of that gas is taken, whether or not it is the best.", "At a charge of +1 the defect can capture an electron from the conduction-band bottom, which frees 2.67 eV. The atoms then move, by 2.7 amu^½ Å in mass-weighted distance, and give 0.76 eV to phonons, so the emission peaks at 1.91 eV. Of that relaxation, 0.27 eV is the correction for the cell's size, mostly for the ions' polarisation beyond it. The motion and its forces are only those within the cell. By the forces that set off that motion, the phonons' mean energy is 67 meV, and so the Huang–Rhys factor is 11. That makes the band 0.53 eV wide at half its height in the cold, and 0.57 eV at 300 K. The two states' parabolas cross 1.2 eV up, which is the classical barrier to capture without light. Any error in HSE06's gap passes into these energies. Stiff modes rule the phonons' mean energy, so the Huang–Rhys factor is a lower bound. The electron is taken from its band's edge, though by this method it first traps itself in this crystal, by 1.27 eV, which would lower the zero-phonon line by as much. In our tests in GaN, this method's emission peaks were 0.15 to 0.9 eV too low.", "No run was made at a negative charge, since the search stops where PBEsol shows no level of the defect's own for more electrons, so such a state isn't ruled out.", "With the Fermi level less than 0.94 eV above the valence-band top its energy is below zero, so it would form until it had pushed the Fermi level back.", "HSE06 often makes so wide a gap too narrow, by a few tenths of an eV or, in the widest, by over 2 eV, so levels may lie further from one edge or both than is given, and one just inside the true gap may be missed. The edges' error also passes into the formation energies of charged states, and of those with a shallow or localised carrier."]}, "run_times": {"this_property": ["Our DFT code, r²SCAN single point (32 atoms, 24 k-points): 18 s on 4 vCPUs (AMD EPYC).", "Our DFT code, HSE06 single point with band energies (32 atoms, 18 k-points, bands at 1 k-point): 2.3 min on 16 vCPUs (AMD EPYC).", "Our DFT code, r²SCAN single point with band energies (32 atoms, 75 k-points, bands at 4 k-points): 12 s on 16 vCPUs (AMD EPYC).", "Our DFT code, r²SCAN DFPT Γ-point phonons, permittivity and Born charges with their ground state (32 atoms, 24 k-points, further k-points of its own for the field's response): 1.7 min on 16 vCPUs (AMD EPYC).", "pydefect, finite-size charge corrections, 9 runs: 2 to 3 s each on 4 vCPUs (AMD EPYC), summing to 23 s.", "Its runs, timed or not, include those on the perfect crystal, and any on an element, but not those behind its hull of competing phases."]}}